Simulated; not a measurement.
{"formula": "BaTi8S16", "space_group": "P-3m1", "property": "relaxed structure and formation energy", "method": {"name": "r²SCAN+rVV10", "program": "dft", "known_error": "On layered crystals in our tests, it missed measured formation enthalpies by 0.08 eV per atom and volumes by 1.9% on average. Its competing phases and elements may have used any of our builds. Put on one zero, their energies agreed within 0.13 meV per atom in nine of ten, but about one magnetic run in fifty ended in another state."}, "notes": ["A learned potential took the relaxation's first steps, and DFT finished it. No distortion of lower symmetry was looked for, except any that an order of spins or orbitals brings, so the crystal may be unstable against one.", "The hull is built from a list of measured and predicted phases of these elements, in the same method. Most of those were relaxed by a learned potential and then loosely by DFT, which in a few left the potential's cell as it was.", "In our tests the cohesive energies of 22 transition metals missed by 0.4 eV per atom on average, and a compound carries its elements' errors in proportion.", "The states at the Fermi level are averaged over about 0.1 eV.", "A label such as Ti1 counts that element's sites, in the structure's order.", "The formation energy is relative to bcc Ba, ω-Ti (lower in r²SCAN+rVV10 than its usual form) and orthorhombic S₈.", "Our list of phases has no other structure of this formula, so none was compared."], "values": {"formation_energy_eV_per_atom": -1.636, "energy_above_hull_meV_per_atom": 4, "cohesive_energy_eV_per_atom": 5.27, "band_gap_eV": 0.0, "states_at_fermi_level_per_eV_per_atom": 0.43, "unenhanced_sommerfeld_coefficient_mJ_per_K2_per_mol_of_atoms": 1.01, "density_g_per_cm3": 3.17, "volume_Å3_per_atom": 21.65, "magnetic_order": "none", "dimensions_of_bonding": 2, "is_polar": false, "nearest_neighbours_Å": {"Ti–S": 2.4, "Ba–S": 3.12}, "neighbours": {"Ba": "6 S at 3.12 Å", "Ti1 and Ti2": "6 S at 2.40 to 2.47 Å [TiS₆ octahedron]", "S1 and S2": "3 Ti at 2.42 to 2.44 Å", "S3": "3 Ti (1 at 2.40 and 2 at 2.41 Å)", "S4": "3 Ti (2 at 2.45 and 1 at 2.47 Å) and 1 Ba at 3.12 Å"}, "shortest_distances_of_other_pairs_Å": {"Ti–Ti": 3.38, "Ba–Ti": 3.89}, "lowest_mixture_of_other_formulas": [{"formula": "Ti13S24", "space_group": "P-1", "share_of_atoms": 0.74, "formation_energy_eV_per_atom": -1.558, "structure_is_from": "the Materials Project"}, {"formula": "BaTiS3", "space_group": "Cc", "share_of_atoms": 0.2, "formation_energy_eV_per_atom": -1.979, "structure_is_from": "Alexandria"}, {"formula": "TiS2", "space_group": "P-3m1", "share_of_atoms": 0.06, "formation_energy_eV_per_atom": -1.515, "structure_is_from": "the Materials Project"}], "energy_above_that_mixture_meV_per_atom": 4}, "structure": {"cell": {"a": 6.827, "c": 13.411}, "sites": [["Ba", "1a", 0, 0, 0], ["Ti", "2c", 0, 0, 0.2898], ["Ti", "6i", 0.4983, 0.5017, 0.2877], ["S", "2d", "1/3", "2/3", 0.1788], ["S", "2d", "1/3", "2/3", 0.6102], ["S", "6i", 0.1669, 0.8331, 0.3919], ["S", "6i", 0.1675, 0.8325, 0.82]], "relaxed_in": "r²SCAN+rVV10", "before_relaxation": {"source": "a guess, made by putting other elements into another crystal's structure, and relaxing or resizing it with learned potentials", "space_group": "P-3m1", "cell": {"a": 6.87, "c": 13.826}, "sites": [["Ba", "1a", 0, 0, 0], ["Ti", "2c", 0, 0, 0.2847], ["Ti", "6i", 0.498, 0.502, 0.2821], ["S", "2d", "1/3", "2/3", 0.1771], ["S", "2d", "1/3", "2/3", 0.6192], ["S", "6i", 0.1671, 0.8329, 0.3836], ["S", "6i", 0.167, 0.833, 0.8219]]}}, "notes_on_the_results": {"notes": ["Through its 6 S, Ba shares faces with 2 Ti, and corners with 12 Ti. Through its 6 S, Ti1 shares a face with 1 Ba, and edges with 6 Ti. Through its 6 S, Ti2 shares edges with 6 Ti, and corners with 2 Ba.", "The strongest bonds, judged by their lengths, form layers, and the shortest contact between those is S–S at 3.51 Å.", "No lower state came from starting with parallel or opposed spins."]}, "run_times": {"relaxation_and_ground_state": ["The learned potential PET-MAD, first guess at the structure, which DFT may not use (25 atoms): 10 s on 4 vCPUs (Intel Xeon).", "r²SCAN+rVV10 single point, 13 runs: from 6 s (25 atoms, 72 k-points, light settings) to 23 s (25 atoms, 75 k-points, spin-polarised, light settings) on 16 vCPUs (AMD EPYC), summing to 2.7 min.", "r²SCAN+rVV10 relaxation, 2 runs (25 atoms): 17 s (243 k-points, 2 steps) and 21 s (72 k-points, 7 steps) on 16 vCPUs (AMD EPYC).", "r²SCAN+rVV10 single point with band energies (25 atoms, 108 k-points, bands at 68 k-points): 27 s on 16 vCPUs (AMD EPYC).", "Together these used 61 vCPU-minutes."]}}